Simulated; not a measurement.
{"property": "migration barrier of a dopant or an impurity", "host": "Ta", "host_structure": "bcc", "guest": "Al", "defect": "Al on a site of Ta, paired with a vacancy of Ta", "definition": "The highest point of the lowest path that was found on which the guest can travel without end in at least one direction, counted from the defect's lowest form (a form is a relaxed local minimum). As for diffusion in equilibrium, the path needn't pass through that form, though a guest that starts there has to get out of it first. Only paths on which the vacancy stays within 4.7 Å of the guest's site count, so the path has any way that the vacancy needs round the guest as well as their exchange. It leaves out the energy to form the vacancy.", "method": "Plane-wave PAW DFT in our DFT code, on the host's r²SCAN lattice, with the supercell fixed and all atoms free. Forms were relaxed from many starts and joined by climbing-image elastic bands, in r²SCAN at 420 eV, in 128 sites with 2×2×2 k-points. In all it took 10 relaxations and 12 bands in r²SCAN. r²SCAN's barrier is from single points on the deciding structures, at 520 eV with 4×4×4 k-points. It has no spin polarisation. There is no zero-point, thermal, spin–orbit or added dispersion term.", "known_errors": "r²SCAN missed 10 measured activation energies of solutes in Cu and Al by 0.23 eV on average (at worst 0.56 too low). No other host was checked. The search can miss a lower form or path. A second one, with other random starts and twice the effort, moved 3 of 97 barriers by over 0.1 eV. VASP, on the same structures, came within 0.02 eV of 18 r²SCAN barriers of closed-shell defects in hosts with a gap, on average, and 0.11 at worst.", "migration_barrier_eV": {"r2SCAN": 0.91}, "r2SCAN_barrier_is_for_travel": "in all three dimensions", "highest_hop_in_which_the_guest_moves": {"top_over_the_lowest_form_eV": {"r2SCAN": 0.9}, "top_over_its_own_lower_end_in_r2SCAN_as_relaxed_eV": 0.72}, "diffusion_by_thermal_vacancies": {"about": "The activation energy is the formation energy, less the binding (positive if they attract), plus the migration barrier, all in r²SCAN.", "r2SCAN_vacancy_formation_eV": 3.05, "r2SCAN_binding_of_the_lowest_pair_eV": 0.35, "r2SCAN_activation_energy_eV": 3.61}, "directions": {"about": "These are r²SCAN's as relaxed, and those by extent count from form A. Directions and planes are in the conventional cell, and stand for their equivalents, which together may span more dimensions than one path does. All but the lowest had a lighter search, and so are upper bounds.", "r2SCAN_barriers_by_extent_of_travel_eV": {"in all three dimensions": 0.88}}, "path": {"about": "Structures and energies here are r²SCAN's as relaxed, before the final single points, and energies count from form A. A letter stands for all of a form's copies by symmetry, and a hop may be taken either way. Up to five of the lowest forms are listed, with those on the path. Other atoms than those named may lie well off their sites.", "forms": {"A": {"r2SCAN_energy_eV": 0.0, "is": "Al on a site of Ta, with a site of Ta empty 3.3 Å from its own. Nearest to the guest are 8 Ta at 2.83 to 2.89 Å and 5 Ta at 3.16 to 3.26 Å."}, "B": {"r2SCAN_energy_eV": 0.15, "is": "Al on a site of Ta, with a site of Ta empty 2.9 Å from its own. Nearest to the guest are 7 Ta at 2.87 to 2.95 Å and 6 Ta at 3.16 to 3.34 Å."}, "C": {"r2SCAN_energy_eV": 0.35, "is": "Al on a site of Ta, with a site of Ta empty 4.7 Å from its own. Nearest to the guest are 8 Ta at 2.88 to 2.92 Å and 6 Ta at 3.25 to 3.35 Å."}}, "hops": [{"hop": 1, "between": ["B", "A"], "largest_moves": "Ta by 2.5 Å", "r2SCAN_energies_along_it_eV": [0.15, 0.33, 0.66, 0.88, 0.68, 0.22, 0.0], "is_the_highest": true}, {"hop": 2, "between": ["B", "B"], "largest_moves": "Al by 2.7 Å", "r2SCAN_energies_along_it_eV": [0.15, 0.32, 0.72, 0.87, 0.84, 0.52, 0.27, 0.15]}], "a_sequence_of_hops_that_repeats": [1, 2, 1], "at_the_highest_saddle": "Nearest to the guest are 8 Ta at 2.82 to 2.94 Å and 5 Ta at 3.18 to 3.27 Å."}, "r2SCAN_as_relaxed_by_sites_in_the_supercell_eV": {"128": 0.88}, "structures": {"about": "The cells are the host's r²SCAN ones. The atoms are those within 4.5 Å of the guest, in Å from it, as r²SCAN relaxed them. The saddle needn't lie beside the lowest form.", "space_group": "Im-3m (229)", "conventional_cell_ang": [[3.305, 0.0, 0.0], [0.0, 3.305, 0.0], [0.0, 0.0, 3.305]], "supercell_ang": [[0.0, 13.219, 0.0], [13.219, 0.0, 0.0], [0.0, 0.0, -13.219]], "lowest_form": ["Al 0.00 0.00 0.00", "Ta -1.54 1.68 1.68", "Ta -1.54 1.68 -1.68", "Ta -1.54 -1.68 1.68", "Ta -1.54 -1.68 -1.68", "Ta 1.89 1.54 -1.54", "Ta 1.89 -1.54 1.54", "Ta 1.89 1.55 1.55", "Ta 1.89 -1.55 -1.55", "Ta -3.16 0.00 0.00", "Ta 0.14 3.26 0.00", "Ta 0.14 0.00 -3.26", "Ta 0.14 0.00 3.26", "Ta 0.14 -3.26 0.00"], "highest_saddle": ["Al 0.00 0.00 0.00", "Ta 0.83 2.57 -0.83", "Ta 1.70 -1.55 1.66", "Ta -1.66 -1.55 -1.70", "Ta -1.52 1.88 1.52", "Ta 1.66 -1.61 -1.66", "Ta -1.68 -1.57 1.68", "Ta 1.62 1.77 1.70", "Ta -1.70 1.77 -1.62", "Ta 0.00 -3.18 0.00", "Ta 0.08 0.19 -3.20", "Ta 3.20 0.19 -0.08", "Ta -0.01 0.09 3.27", "Ta -3.27 0.09 0.01"]}, "warnings_in_any_run_including_those_set_aside": {"cutoff_below_recommended": "The cutoff of 420 eV is below the recommended 500 eV."}, "run_times": ["a stretch of the search, which is many r²SCAN relaxations and elastic bands, in our DFT code, 2 runs (127 atoms): 2,190 to 6,227 s each on 32 vCPUs (AMD EPYC).", "r²SCAN single point, at the higher cutoff and on the finer mesh, in our DFT code, 4 runs (127 atoms): 448 to 554 s each on 16 vCPUs (AMD EPYC).", "r²SCAN relaxation and single point of a cell without the pair, in our DFT code, 3 runs (127 to 128 atoms): 562 to 767 s each on 16 vCPUs (AMD EPYC)."]}